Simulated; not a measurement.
{"formula": "Sr2FeReO6", "space_group": "C2/m", "property": "relaxed structure and formation energy", "method": {"name": "r²SCAN+U (U = 2.5 eV on Fe)", "program": "dft", "known_error": "On oxides and halides with a U in our tests, it missed measured formation enthalpies by 0.03 eV per atom and volumes by 1% on average. Its competing phases and elements may have used any of our builds. Put on one zero, their energies agreed within 0.13 meV per atom in nine of ten, but about one magnetic run in fifty ended in another state."}, "notes": ["A learned potential took the relaxation's first steps, and DFT finished it. No distortion of lower symmetry was looked for, except any that an order of spins or orbitals brings, so the crystal may be unstable against one.", "The values with spin–orbit coupling rest on a further run, with no atom moved and the spins started along c. All the others leave it out.", "The hull is built from a list of measured and predicted phases of these elements, in the same method. Most of those were relaxed by a learned potential and then loosely by DFT, which in a few left the potential's cell as it was.", "The energies of the metals with a U, and of O₂, F₂ and Cl₂, each have a shift that is fitted to measured formation enthalpies.", "The states at the Fermi level are averaged over about 0.1 eV.", "A label such as O1 counts that element's sites, in the structure's order.", "The formation energy is relative to fcc Sr (ferromagnetic in r²SCAN, unlike the real metal; the moments lower that metal by about 8 meV per Sr atom), Fe's fitted energy, hcp Re and O₂'s fitted energy.", "The magnetic orders were compared without spin–orbit coupling, which is strong on Re, and can change which is lowest.", "r²SCAN+U can choose the wrong magnetic order, or give one to a crystal that really has none.", "With a U, an order of the d orbitals can distort a crystal far more than it really does."], "caution": "Some of these results are doubtful; see the notes after them.", "structure": {"cell": {"a": 7.812, "b": 8.083, "c": 5.539, "beta": 134.62}, "sites": [["Sr", "4g", 0, 0.2487, 0], ["Fe", "2c", 0, 0, 0.5], ["Re", "2d", 0, 0.5, 0.5], ["O", "4h", 0, 0.2622, 0.5], ["O", "4i", 0.2148, 0, 0.4181], ["O", "4i", 0.3042, 0, 0.026]], "relaxed_in": "r²SCAN+U (U = 2.5 eV on Fe)", "before_relaxation": {"source": "a calculated one from the Materials Project", "space_group": "I4/m", "cell": {"a": 5.639, "c": 8.156}, "sites": [["Sr", "4d", 0, 0.5, 0.25], ["Fe", "2a", 0, 0, 0], ["Re", "2b", 0, 0, 0.5], ["O", "4e", 0, 0, 0.2589], ["O", "8h", 0.217, 0.3077, 0]]}}, "values": {"formation_energy_eV_per_atom": -2.487, "energy_above_hull_meV_per_atom": 0, "band_gap_eV": 0.0, "states_at_fermi_level_per_eV_per_atom": 0.22, "unenhanced_sommerfeld_coefficient_mJ_per_K2_per_mol_of_atoms": 0.51, "density_g_per_cm3": 6.85, "volume_Å3_per_atom": 12.45, "magnetic_order": "ferrimagnetic", "kind_of_order_is_decided_in_this_method": true, "net_moment_μB_per_formula_unit": 3.0, "formation_energy_with_spin_orbit_eV_per_atom": -2.483, "band_gap_with_spin_orbit_eV": 0.0, "states_at_fermi_level_with_spin_orbit_per_eV_per_atom": 0.21, "dimensions_of_bonding": 3, "is_polar": false, "nearest_neighbours_Å": {"Re–O": 1.9, "Fe–O": 2.02, "Sr–O": 2.6}, "neighbours": {"Sr": "12 O at 2.60 to 3.06 Å [SrO₁₂ cuboctahedron]", "Fe": "6 O (2 at 2.02, 2 at 2.10 and 2 at 2.12 Å) [FeO₆ octahedron]", "Re": "6 O (2 at 1.90, 2 at 1.92 and 2 at 1.94 Å) [ReO₆ octahedron]", "O1": "1 Re at 1.92 Å, 1 Fe at 2.12 Å (Re–O–Fe 180°) and 4 Sr (2 at 2.77 and 2 at 2.78 Å)", "O2": "1 Re at 1.94 Å, 1 Fe at 2.02 Å (Re–O–Fe 161°) and 4 Sr (2 at 2.60 and 2 at 3.06 Å)", "O3": "1 Re at 1.90 Å, 1 Fe at 2.10 Å (Re–O–Fe 161°) and 4 Sr (2 at 2.61 and 2 at 3.04 Å)"}, "shortest_distances_of_other_pairs_Å": {"Sr–Fe": 3.42, "Sr–Re": 3.43, "Sr–Sr": 3.91, "Fe–Re": 3.91}, "lowest_mixture_of_other_formulas": [{"formula": "Sr4FeRe2O12", "space_group": "R-3m", "share_of_atoms": 0.407, "formation_energy_eV_per_atom": -2.584, "structure_is_by_analogy": true}, {"formula": "SrReO3", "space_group": "C2/m", "share_of_atoms": 0.286, "formation_energy_eV_per_atom": -2.464, "structure_is_by_analogy": true}, {"formula": "Sr2Fe2O5", "space_group": "Ima2", "share_of_atoms": 0.257, "formation_energy_eV_per_atom": -2.415}, {"formula": "Fe3O4", "space_group": "Imma", "share_of_atoms": 0.05, "formation_energy_eV_per_atom": -1.65, "structure_is_from": "the Materials Project"}], "energy_above_that_mixture_meV_per_atom": -27}, "measured": ["Measured on Sr2FeReO6 (double perovskite, I4/m): saturation moment per atom 0.26 μB (4.2 K, at 5 T).", "Measured on Sr2FeReO6 (I4/m): saturation moment per atom 0.323 μB (polycrystal, 4 K, extraction magnetometry at 30 T).", "Measured on Sr2FeReO6 (double perovskite, I4/m): saturation moment per atom 0.27 μB (4.2 K)."], "notes_on_the_results": {"notes": ["The crystal's relaxation began in space group I4/m with 10 atoms in the primitive cell, and didn't keep that symmetry.", "Through its 12 O, Sr shares faces with 6 Sr, 4 Fe and 4 Re, and corners with 12 Sr. Through its 6 O, Fe shares faces with 8 Sr, and corners with 6 Re. Through its 6 O, Re shares faces with 8 Sr, and corners with 6 Fe.", "Another structure of this formula, one from the Materials Project in space group I4/m, lies 3 meV per atom below the crystal, which counts as a tie, and its volume is about 2% smaller.", "Occupations of the d shells' natural orbitals, out of 1 for each spin, with U = 2.5 eV on Fe: Fe, majority 1.00, 0.99 × 4 and minority 0.84, 0.15, 0.09, 0.08, 0.07.", "The electrons with a U may settle in several states, and this is the lowest that a search found in this cell. The orbitals with a U have less symmetry than the starting structure, and the atoms were free to follow.", "Its electrons could fill whole bands, but these overlap the next by at least 0.99 eV.", "The crystal comes out as a metal with its U, which suits insulators: a U favours moments, and an order of charges or orbitals that would open a gap can be missed."]}, "run_times": {"relaxation_and_ground_state": ["The learned potential PET-OMat, first guess at the structure, which DFT may not use (10 atoms): 9 s on 4 vCPUs (AMD EPYC).", "r²SCAN+U single point (10 atoms, 4×4×4 k-mesh, spin-polarised): 23 s on 4 vCPUs (AMD EPYC).", "r²SCAN+U search for the lowest filling of the orbitals, 3 runs (10 atoms, 3×3×3 k-mesh, spin-polarised, light settings): 11 to 71 s each on 4 vCPUs (AMD EPYC), summing to 2.2 min.", "r²SCAN+U single point, 10 runs (10 atoms): from 9 s (48 k-points, spin-polarised, light settings) to 18 s (6×6×6 k-mesh, spin-polarised, light settings) on 4 vCPUs (AMD EPYC), summing to 2.4 min.", "r²SCAN+U single point, 14 runs (spin-polarised): from 9 s (20 atoms, 108 k-points, light settings) to 78 s (40 atoms, 200 k-points) on 16 vCPUs (AMD EPYC), summing to 6.4 min.", "r²SCAN+U relaxation, 10 runs (spin-polarised): from 25 s (10 atoms, 300 k-points, 5 steps) to 1.7 min (20 atoms, 405 k-points, 6 steps) on 16 vCPUs (AMD EPYC), summing to 8.1 min.", "r²SCAN+U single point with band energies, 2 runs (10 atoms, 810 k-points, spin-polarised): 21 s (bands at 34 k-points) and 49 s (bands at 438 k-points) on 16 vCPUs (AMD EPYC).", "r²SCAN+U single point with density of states (10 atoms, 150 k-points, 1,200-point k-mesh for the density of states, spin-polarised): 23 s on 16 vCPUs (AMD EPYC).", "r²SCAN+U+SOC single point with density of states (10 atoms, 150 k-points, 1,200-point k-mesh for the density of states): 1.8 min on 16 vCPUs (AMD EPYC).", "Together these used 5.1 vCPU-hours."]}}